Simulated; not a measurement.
{"formula": "MnN", "space_group": "F-43m", "property": "surface energy and work function", "of": {"face": "(1 0 0)", "terminations": ["half a plane of N, with Mn at 1.13 Å beneath it as cut", "half a plane of N, with Mn at 1.10 Å beneath it as cut"], "pattern": "2 of 2 that end so"}, "method": {"name": "r²SCAN on a slab", "program": "dft", "known_error": "In our r²SCAN tests on four faces of Fe and Ni, work functions were 0.25 to 1.0 eV too low, and Fe's mean surface energy matched measurement; other magnets' are untested."}, "notes": ["The slab was started in the crystal's magnetic order, and no other was tried at the face.", "The surface stress is rough: in our test on one face of a metal, it went from 0.8 to 1.9 N/m with the mesh and the thickness.", "The moments are sizes, for each element's outermost atoms, however deep those lie. Each is within a sphere whose radius is about 0.4 of its atom's shortest bond, so a change in that bond at the face changes the value by that alone.", "The cut leaves half of one plane on each side, and a face that ends in a whole plane can have very different values.", "The cut breaks 20.3 Mn–N (1.92 to 1.95 Å) bonds per nm², for the two new faces together.", "The slab's two sides differ, so its energy and stress are their means, and any pair of numbers is in the order of the terminations.", "The slab is bare and stoichiometric. A learned potential (PET-OMat) chose its cut and starting positions, from which r²SCAN relaxed it. A reconstruction may have been missed, and no other thickness was tried.", "The remaining notes are on the crystal's structure and ground state.", "r²SCAN can give a metal moments that are too large, or that the real one lacks, and can choose the wrong order."], "caution": "The crystal's structure or ground state is in some doubt; see the notes after the results.", "structure": {"cell": {"a": 4.443}, "sites": [["Mn", "4a", 0, 0, 0], ["N", "4c", 0.25, 0.25, 0.25]], "relaxed_in": "r²SCAN", "starting_structure": "a calculated one from the Materials Project", "slab": {"atoms": 40, "thickness_A": 11.1, "surface_cell": {"a": 6.28, "b": 6.29, "gamma": 90.0}}}, "values": {"mean_surface_energy_J_per_m2": 2.04, "work_function_eV": [5.37, 5.02], "mean_tensile_surface_stress_averaged_over_directions_N_per_m": -0.9, "outer_atoms_move_out_from_slab_middle_A": [{"N": -0.18}, {"N": -0.13}], "moment_within_spheres_of_topmost_atoms_μB": [{"Mn": {"least": 1.83, "greatest": 3.18}}, {"Mn": 2.39}], "their_moment_within_spheres_in_the_crystal_μB": [{"Mn": 2.84}, {"Mn": 2.84}]}, "ground_state": {"method": "r²SCAN", "program": "dft", "energy_above_hull_meV_per_atom": 149, "magnetic_order": "antiferromagnetic"}, "notes_on_the_results": {"notes": ["Another cut of this face gives 2.15 J/m², as the mean of its two sides.", "Another cut of this face gives 2.0 J/m², as the mean of its two sides.", "The remaining notes are on the crystal's structure and ground state.", "The crystal lies 149 meV per atom above another structure of this formula, one from the Materials Project in space group Fm-3m.", "In its magnetic order, a distortion shifts atoms by up to 0.01 Å, which is averaged out in the structure that is given."]}, "run_times": {"this_property": ["The learned potential PET-OMat, first guess at the structure, which DFT may not use (4 atoms): 24 s on 4 vCPUs (AMD EPYC).", "The learned potential PET-OMat, screening and relaxations of candidate slabs, 3 runs (at most 96 atoms): from 29 s (1 face) to 2.1 min (7 faces) on 16 vCPUs (AMD EPYC), summing to 3.8 min.", "r²SCAN relaxation in a fixed cell (12 atoms, 144 k-points, spin-polarised, cell with vacuum, 5 steps): 4 s on one H100 GPU.", "r²SCAN relaxation in a fixed cell (28 atoms, 49 k-points, spin-polarised, cell with vacuum, 9 steps): 58 s on 16 vCPUs (AMD EPYC).", "r²SCAN single point, 3 runs (spin-polarised): from 33 s (12 atoms, 324 k-points, cell with vacuum) to 2.9 min (4 atoms, 4,200 k-points) on 4 vCPUs, summing to 4.1 min.", "r²SCAN single point (28 atoms, 100 k-points, spin-polarised, cell with vacuum): 52 s on 16 vCPUs (AMD EPYC).", "r²SCAN relaxation in a fixed cell, 3 runs (spin-polarised, cell with vacuum): from 93 s (20 atoms, 72 k-points, 7 steps) to 7.7 min (40 atoms, 36 k-points, 11 steps) on 16 vCPUs (Intel Xeon), summing to 14 min.", "r²SCAN single point, 5 runs (spin-polarised): from 50 s (8 atoms, 2,160 k-points) to 6.5 min (40 atoms, 81 k-points, cell with vacuum) on 16 vCPUs (Intel Xeon), summing to 12 min.", "r²SCAN single point (4 atoms, 4,860 k-points, spin-polarised): 2.7 min on 4 vCPUs (Intel Xeon).", "Together these used 8.9 vCPU-hours and 4 s of an H100.", "These runs were for 5 cuts of its faces together."]}}